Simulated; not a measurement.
{"formula": "La8Mg2In", "space_group": "C2/m", "property": "Bader charges", "method": {"name": "r²SCAN, with Bader's analysis of the density", "program": "our DFT code", "known_error": "In our tests on over 100 crystals, our DFT code's and VASP's mean charges of an element differed by 0.01 e in the median, and by about 0.3 e at most, in perchlorates, where our DFT code's match a calculation with all the electrons."}, "notes": ["Sites are numbered by element in the order of the structure's list, and are given only where an element's atoms differ by 0.05 e or more.", "A Bader charge is not an oxidation state: in a salt it's usually smaller, and in an alloy it also counts how the atoms share the space.", "Our own script averages the atoms' charges, and gives any maximum of the density on a bond between two like atoms of a non-metal or metalloid to those atoms.", "Electrons between the atoms, as in an electride, count as an atom's unless the density has a maximum there."], "values": {"mean_charges_e": {"La": 0.39, "Mg": -0.67, "In": -1.78}, "charges_of_unlike_sites_e": {"La1": 0.64, "La2": 0.17, "La3": 0.81, "La4": -0.06}, "mean_basin_volumes_Å3": {"La": 34.1, "Mg": 30.8, "In": 44.0}}, "structure": {"cell": {"a": 17.321, "b": 5.611, "c": 9.084, "beta": 121.07}, "sites": [["La", "4i", 0.0889, 0, 0.4423], ["La", "4i", 0.1817, 0, 0.9519], ["La", "4i", 0.3638, 0, 0.8156], ["La", "4i", 0.4278, 0, 0.2791], ["Mg", "4i", 0.2702, 0, 0.3876], ["In", "2a", 0, 0, 0]], "relaxed_in": "r²SCAN", "starting_structure": "a calculated one from the Alexandria database"}, "ground_state": {"method": "r²SCAN", "program": "our DFT code", "energy_above_hull_meV_per_atom": 35, "magnetic_order": "none"}, "run_times": {"this_property": ["Our DFT code, r²SCAN single point with Bader charges (11 atoms, 240 k-points): 25 s on 16 vCPUs (AMD EPYC)."]}}